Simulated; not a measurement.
{"formula": "YAl3", "space_group": "Pm-3m", "property": "Seebeck coefficient against doping and temperature", "of": {"carriers": "electrons"}, "method": {"name": "Boltzmann equation at a constant relaxation time, on r²SCAN's bands with spin–orbit coupling", "program": "The DFT code and BoltzTraP2 26.3.1", "known_error": "In our tests on six undoped semimetals at 300 K, it had the wrong sign in four, and missed the measured coefficients by 9 to 177 μV/K. In later tests with the DFT code on ScAs and WSi₂, whose bands overlap by over 1 eV, it had the right signs, and missed their small coefficients by up to 7 μV/K. Our only test on a doped crystal whose bands overlap by over 0.1 eV in r²SCAN was Cu₃SbSe₄, which is really a semiconductor, and there it missed measured coefficients by up to 340 μV/K."}, "notes": ["Each mass is that of one parabolic band with as many electrons and the same conductivity or Seebeck coefficient. Those are of the electrons alone, and count the undoped crystal's own among them. The Seebeck mass is null where no such band was found.", "While one sign of carrier conducts, the coefficient depends on how the relaxation time changes with energy, and not on its length. The second set of values has scattering in proportion to the density of states, which in doped crystals missed measurements by more, nearly always falling short, and sometimes had the wrong sign. Among undoped semimetals it had the measured sign in CoSi, NbP, NbAs, TaAs and ScAs, but on r²SCAN's bands not in Fe₂VAl.", "Doping only moves the Fermi level in the static crystal's bands, which is crude at 10²¹ per cm³. Phonon drag and polarons are left out, and whether the crystal can be so doped or so heated isn't calculated."], "caution": "Some of these results are doubtful; see the notes after them.", "values": {"net_doping_per_cm3": [1e+18, 1e+19, 1e+20, 1e+21], "seebeck_coefficient_microvolt_per_K": {"300 K": [0, 0, 0, 0], "600 K": [0, 0, 0, 0], "900 K": [-1, -1, -1, -1]}, "seebeck_coefficient_with_scattering_by_density_of_states_microvolt_per_K": {"300 K": [0, 0, 1, 5], "600 K": [0, 0, 0, 4], "900 K": [-1, -1, -1, 2]}, "conductivity_over_relaxation_time_1e18_per_ohm_m_s": {"300 K": [720, 720, 720, 720], "600 K": [720, 720, 720, 720], "900 K": [720, 720, 720, 720]}, "undoped_seebeck_coefficient_microvolt_per_K": {"300 K": 0, "600 K": 0, "900 K": -1}, "undoped_seebeck_coefficient_with_scattering_by_density_of_states_microvolt_per_K": {"300 K": 0, "600 K": 0, "900 K": -1}, "undoped_conductivity_over_relaxation_time_1e18_per_ohm_m_s": {"300 K": 720, "600 K": 720, "900 K": 720}, "undoped_carriers_of_each_sign_per_cm3": {"300 K": 5.5e+21, "600 K": 5.5e+21, "900 K": 5.5e+21}, "fermi_level_above_the_conduction_band_bottom_eV": {"300 K": [2.45, 2.45, 2.46, 2.52], "600 K": [2.45, 2.45, 2.46, 2.52], "900 K": [2.45, 2.45, 2.46, 2.52]}, "conductivity_mass_in_electron_masses": {"300 K": [0.45, 0.45, 0.45, 0.46], "600 K": [0.45, 0.45, 0.45, 0.45], "900 K": [0.45, 0.45, 0.45, 0.45]}, "seebeck_mass_in_electron_masses": {"300 K": [null, null, null, 0.49], "600 K": [0.46, 0.46, 0.47, 0.62], "900 K": [0.55, 0.55, 0.56, 0.7]}, "highest_power_factor_over_relaxation_time_1e10_W_per_m_K2_s": {"600 K": 0.011, "900 K": 0.16}, "doping_at_that_power_factor_per_cm3": {"600 K": 1e+17, "900 K": 1e+21}, "seebeck_coefficient_at_that_power_factor_microvolt_per_K": {"600 K": 0, "900 K": -1}, "overlap_of_these_bands_eV": 3.29}, "structure": {"cell": {"a": 4.244}, "sites": [["Y", "1a", 0, 0, 0], ["Al", "3c", 0, 0.5, 0.5]], "relaxed_in": "r²SCAN", "starting_structure": "a calculated one from the Materials Project"}, "ground_state": {"method": "r²SCAN", "program": "dft", "energy_above_hull_meV_per_atom": 29, "magnetic_order": "none"}, "notes_on_the_results": {"notes": ["The undoped crystal's own electrons and holes change the coefficient by 10 μV/K or more up to 10²¹ per cm³ at 300 K, up to 10²¹ at 600 K and up to 10²¹ at 900 K, and the second set's often at heavier doping and lower temperature too. Those values hang on the overlap, and on giving electrons and holes the same relaxation time. r²SCAN can close a real gap. HSE06 gives these bands no gap.", "The bands have an overlap of 3.29 eV, against an overlap of 3.27 eV without spin–orbit coupling. A narrow gap or an overlap can change much with the method, and these results with it.", "Within 0.3 eV of their bottom, the conduction bands have minima at R (one valley). Valleys with a barrier of under 15 meV between them count as one.", "BoltzTraP2 interpolated the bands from 663 k-points that symmetry leaves distinct, and misses further points in and around the overlap by about 7 meV.", "If the real crystal has a gap, even HSE06 may leave it too narrow or closed, since the structure was relaxed without one, which can move the bonds that set it.", "The undoped values hang on the overlap, and the coefficient above all on the assumption that electrons and holes have the same relaxation time.", "The highest power factor is sought among the dopings of 10¹⁷ to 10²¹ per cm³ that give the coefficient the carriers' own sign, and leave the Fermi level within 0.5 eV of the overlap. At 600 and 900 K it is still rising at one of those limits. At 300 K there is no such doping. At 600 and 900 K its coefficient is under 100 μV/K in size, so the carriers' own conduction of heat would leave a poor thermoelectric.", "The remaining notes are on the crystal's structure and ground state.", "The crystal lies 29 meV per atom above another structure of this formula, one from the Materials Project in space group P6_3/mmc."]}, "run_times": {"this_property": ["r²SCAN+SOC single point with band energies (4 atoms, 686 k-points, bands at 28 k-points): 9 s on 4 vCPUs (AMD EPYC).", "r²SCAN+SOC single point with band energies, 3 runs (4 atoms, 686 k-points): from 6 s (bands at 253 k-points) to 7 s (bands at 264 k-points) on 16 vCPUs (AMD EPYC), summing to 20 s.", "BoltzTraP2, band interpolation and Boltzmann transport (4 atoms, 9 bands, 663 irreducible k-points): 27 s on 4 vCPUs (AMD EPYC).", "BoltzTraP2, band interpolation and search for valleys (4 atoms, 9 bands, 663 irreducible k-points): 20 s on 4 vCPUs (AMD EPYC).", "Together these used 9.1 vCPU-minutes."]}}